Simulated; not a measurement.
{"formula": "Ag6Zn5Ga", "space_group": "Cmmm", "property": "optical response and colour of a metal", "method": {"name": "r²SCAN", "program": "dft", "known_error": "In our tests on 21 metals, its reflectance near 633 nm missed the measured one by 4 percentage points in the median, but by 19 to 28 in copper, TiN and AuAl₂, and in an earlier test by 38 in VN."}, "notes": ["The spectrum is that of independent particles, without local fields or spin–orbit coupling. The free electrons' damping isn't calculated, but taken as 0.1 eV. The transitions between bands are smeared by 0.1 eV, and their lifetimes, which would smooth peaks and dips, are left out.", "A reflectance is a flat surface's at normal incidence, and the colour is that of its mirror reflection in daylight. They and ε are means over polarisations. The film is free-standing and has that mean ε, and the sunlight is AM1.5G. The sphere is far smaller than the wavelength, and a value for a range is a mean over photon energy. The dip is the lowest clear local minimum from 390 to 750 nm, and its place is only rough.", "r²SCAN puts the filled d bands of Ag too high, so any transitions from them begin too low, in a true metal by some tenths of an eV.", "The lowest plasmon is taken as the first energy at which ε₁ rises through zero with an ε₂ under 2, or under 5 if that zero is sharp. The strongest peak of energy loss can lie far higher. Over 8 eV ε₁ often grazes zero, so the plasmon can be many eV wide, and another zero could have counted. Its energy hasn't been tested against measurement."], "caution": "The crystal's structure or ground state is in some doubt; see the notes after the results.", "values": {"unscreened_plasma_energy_of_free_electrons_eV": 8.34, "least_unscreened_plasma_energy_over_polarisations_eV": 8.14, "polarisation_of_plasmon_and_onset": "none, as they are those of the mean ε", "lowest_plasmon_eV": 10.99, "interband_onset_eV": null, "reflectance_percent": {"450 nm": 66, "550 nm": 66, "633 nm": 68, "650 nm": 69}, "permittivity_at_633_nm": {"ε1": -12, "ε2": 14}, "dip_in_reflectance": {"wavelength_nm": 490, "reflectance_percent": 64}, "interband_ε2": {"0.5 eV": 61, "0.75 eV": 15, "1 eV": 7.9, "1.25 eV": 6.6, "1.5 eV": 6.6, "2 eV": 13, "3 eV": 11, "5 eV": 2.9}, "plasmonic_quality_−ε1/ε2_at_633_nm": 0.84, "colour_CIELAB": {"L*": 85, "a*": 2, "b*": 1, "C*": 2}, "sunlight_absorbed_by_an_opaque_piece_percent": 20, "daylight_through_a_10_nm_film_percent": 27, "width_of_hyperbolic_range_eV": 0.0, "absorption_of_a_small_sphere_in_water_um2_per_um3": {"400 to 700 nm": 16, "700 to 1350 nm": 2.3}, "mean_interband_ε2_from_800_to_2500_nm": 14}, "structure": {"cell": {"a": 4.417, "b": 13.252, "c": 6.419}, "sites": [["Ag", "4k", 0, 0, 0.2473], ["Ag", "8n", 0, 0.3322, 0.2478], ["Zn", "2b", 0.5, 0, 0], ["Zn", "4i", 0, 0.1662, 0], ["Zn", "4j", 0, 0.1677, 0.5], ["Ga", "2c", 0.5, 0, 0.5]], "relaxed_in": "r²SCAN", "starting_structure": "a calculated one from the Alexandria database"}, "ground_state": {"method": "r²SCAN", "program": "dft", "energy_above_hull_meV_per_atom": 34, "magnetic_order": "none"}, "notes_on_the_results": {"notes": ["The free electrons' plasma energy is 8.34 eV (8.7 along a, 8.1 along b and 8.2 along c). The mean ε₁ first rises through zero at 8.06 eV, but with an ε₂ of 2.6 that is too damped to count as a plasmon. With such a loss a zero counts only if its width is under a fifth of its energy, and this one's width is more than that energy. The lowest zero that is sharp, or has little loss, is the plasmon at 10.99 eV.", "Up to 8 eV, the mean ε₂ of the transitions between bands has a local peak of 14 at 2.1 eV. It is already over 1 at 0.3 eV, the lowest energy that is looked at, so no onset is given. A clear window, in which it stays under 1 just above the plasmon, is looked for only where the plasmon lies under 5 eV.", "Between 0.5 and 5 eV, a small sphere of it in water absorbs with its most prominent peak at 4.84 eV, where its cross-section for each volume is 171 μm² per μm³ and ε is −3.0 + 2.8i. The sphere's plasmon needs ε₁ near −3.5 and a small ε₂.", "From 7.92 eV to 8 eV, the highest that is looked at, ε₁ is negative for one polarisation and positive for another. But to count as hyperbolic it has to be larger in size than ε₂ in both, and no such range is 0.05 eV wide. Within that stretch it comes nearest at 7.99 eV, where ε is −0.01 + 2.6i along a, 0.01 + 2.6i along b and −0.02 + 2.5i along c.", "The remaining notes are on the crystal's structure and ground state.", "The crystal's relaxation moved far from the starting structure."]}, "run_times": {"this_property": ["r²SCAN single point with independent-particle optics (12 atoms, 320 k-points, 80-point k-mesh for the optics, 153 bands, k·p interpolation between the k-points): 2.1 min on 4 vCPUs (AMD EPYC)."]}}